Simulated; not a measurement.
{"formula": "Ac3BiSn4O14", "space_group": "R-3m", "property": "spin–orbit splittings at the band edges", "method": {"name": "r²SCAN with spin–orbit coupling", "program": "dft", "known_error": "In our tests on 11 semiconductors with no atom heavier than tellurium, r²SCAN's split-off energies were typically 5% under the measured ones (in Carrier and Wei, arXiv:cond-mat/0403409), while its gaps are usually too narrow, and its spin splittings have had only one test against measurement (Sakano et al., arXiv:1205.3005)."}, "notes": ["The bands, and so the gap, were made self-consistent with spin–orbit coupling, with no atom moved.", "The crystal has an inversion, which with time reversal keeps every level twofold, so no band's spins are split.", "Coordinates of k are in the reciprocal axes of the conventional cell."], "values": {"r²SCAN_gap_without_the_coupling_eV": 3.38, "r²SCAN_gap_with_the_coupling_eV": 3.33, "valence_top_at": "near k = (0.24, 0.24, 1.5)", "conduction_bottom_at": "Γ", "valence_spin_splitting_meV": 0, "valence_spin_splitting_coefficient_α_eV_Å": 0, "conduction_spin_splitting_meV": 0, "conduction_spin_splitting_coefficient_α_eV_Å": 0}, "structure": {"cell": {"a": 7.692, "c": 18.709}, "sites": [["Bi", "3a", 0, 0, 0], ["Ac", "9d", 0.5, 0, 0.5], ["Sn", "3b", 0, 0, 0.5], ["Sn", "9e", 0.5, 0, 0], ["O", "6c", 0, 0, 0.1201], ["O", "18h", 0.1347, 0.8653, 0.4425], ["O", "18h", 0.1352, 0.8648, 0.6915]], "relaxed_in": "r²SCAN", "starting_structure": "a guess, made by putting other elements into another crystal's structure, and relaxing or resizing it with learned potentials"}, "ground_state": {"method": "r²SCAN", "program": "dft", "energy_above_hull_meV_per_atom": 0, "magnetic_order": "none"}, "notes_on_the_results": {"notes": ["Without the coupling, neither edge is a threefold level that lies clear of the other bands, so no split-off energy is given.", "The remaining notes are on the crystal's structure and ground state.", "Without spin–orbit coupling, a wide gap in r²SCAN of an oxide of Bi is typically within about 10% of the measured edge of absorption."]}, "run_times": {"this_property": ["r²SCAN+SOC single point with band energies (22 atoms, 3×3×3 k-mesh, with a search for the band edges over many further k-points): 8.5 min on 16 vCPUs (Intel Xeon)."]}}